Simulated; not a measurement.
{"formula": "Ca2TiO4", "space_group": "Fddd", "property": "relaxed structure and formation energy", "method": {"name": "r²SCAN", "program": "dft", "known_error": "On oxides and halides in our tests, it missed measured formation enthalpies by 0.07 eV per atom and volumes by 1% on average. Its competing phases and elements may have used any of our builds. Put on one zero, their energies agreed within 0.13 meV per atom in nine of ten, but about one magnetic run in fifty ended in another state."}, "notes": ["A learned potential took the relaxation's first steps, and DFT finished it. No distortion of lower symmetry was looked for, except any that an order of spins or orbitals brings, so the crystal may be unstable against one.", "The hull is built from a list of measured and predicted phases of these elements, in the same method. Most of those were relaxed by a learned potential and then loosely by DFT, which in a few left the potential's cell as it was.", "In our tests the cohesive energies of 22 transition metals missed by 0.4 eV per atom on average, and a compound carries its elements' errors in proportion.", "The formation energy is relative to fcc Ca, ω-Ti (lower in r²SCAN than its usual form) and O₂ molecules.", "In a wide-gap oxide of Ti, V, Nb, Ta, Mo or W, the gap in r²SCAN is typically 0 to 15% below the measured edge of absorption, by our tests."], "values": {"formation_energy_eV_per_atom": -3.339, "energy_above_hull_meV_per_atom": 47, "cohesive_energy_eV_per_atom": 6.23, "band_gap_eV": 4.21, "gap_is_direct": false, "least_direct_gap_eV": 4.28, "density_g_per_cm3": 3.18, "volume_Å3_per_atom": 14.34, "magnetic_order": "none", "dimensions_of_bonding": 3, "is_polar": false, "nearest_neighbours_Å": {"Ti–O": 1.82, "Ca–O": 2.3}, "neighbours": {"Ca": "6 O (2 at 2.30, 2 at 2.44 and 2 at 2.46 Å) [distorted CaO₆ trigonal prism]", "Ti": "4 O at 1.82 Å [TiO₄ tetrahedron, angles 99 to 119°]", "O": "1 Ti at 1.82 Å and 3 Ca (1 at 2.30, 1 at 2.44 and 1 at 2.46 Å)"}, "shortest_distances_of_other_pairs_Å": {"Ca–Ti": 3.19, "Ca–Ca": 3.43}, "lowest_mixture_of_other_formulas": [{"formula": "CaTiO3", "space_group": "Pnma", "share_of_atoms": 0.714, "formation_energy_eV_per_atom": -3.447, "structure_is_from": "the Materials Project"}, {"formula": "CaO", "space_group": "Fm-3m", "share_of_atoms": 0.286, "formation_energy_eV_per_atom": -3.219, "structure_is_from": "the Materials Project"}], "energy_above_that_mixture_meV_per_atom": 43}, "structure": {"origin_choice": 2, "cell": {"a": 6.374, "b": 10.242, "c": 12.304}, "sites": [["Ca", "16f", 0.125, 0.4365, 0.125], ["Ti", "8a", 0.125, 0.125, 0.125], ["O", "32h", 0.0361, 0.2596, 0.4498]], "relaxed_in": "r²SCAN", "before_relaxation": {"source": "a calculated one from the Alexandria database", "space_group": "Fddd", "origin_choice": 2, "cell": {"a": 6.451, "b": 10.349, "c": 12.391}, "sites": [["Ca", "16f", 0.125, 0.4357, 0.125], ["Ti", "8a", 0.125, 0.125, 0.125], ["O", "32h", 0.0361, 0.26, 0.4499]]}}, "notes_on_the_results": {"notes": ["Through its 6 O, Ca shares edges with 4 Ca and 1 Ti, and corners with 4 Ca (Ca–O–Ca 131°) and 4 Ti. Through its 4 O, Ti shares edges with 2 Ca, and corners with 8 Ca.", "The crystal lies 47 meV per atom above another structure of this formula, one built by analogy with a form of Ca₂GeO₄, in space group Pnma. That structure has a formation energy of −3.386 eV per atom and 14.8 Å³ per atom, and is listed with 28 atoms in its primitive cell. On its own mesh of k-points, that structure's gap is 4.8 eV in r²SCAN.", "The relaxed crystal is itself among the listed phases, one from Alexandria.", "No moments survive from a start with parallel spins.", "The band gap is indirect, from a point near k = (0, 0.54, 0) to Γ. The least direct gap lies at Γ. Here k is in the reciprocal axes of the conventional cell."]}, "run_times": {"relaxation_and_ground_state": ["The learned potential PET-MAD, first guess at the structure, which DFT may not use (14 atoms): 11 s on 4 vCPUs (AMD EPYC).", "r²SCAN single point, 2 runs (14 atoms): 11 s (45 k-points, spin-polarised) and 22 s (180 k-points) on 4 vCPUs (AMD EPYC).", "r²SCAN relaxation (14 atoms, 45 k-points, 4 steps): 14 s on 4 vCPUs (AMD EPYC).", "r²SCAN single point with band energies, 2 runs (14 atoms, 45 k-points): 14 s (bands at 11 k-points) and 20 s (bands at 58 k-points) on 4 vCPUs (AMD EPYC).", "Together these used 6.1 vCPU-minutes."]}}